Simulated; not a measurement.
{"formula": "Ba2MnB6O12", "space_group": "R-3", "property": "band gap and magnetic moments under pressure", "method": {"name": "r²SCAN+U (U = 1.7 eV on Mn), from cells of slightly less and more volume with the shape and atoms relaxed, at 0 K", "program": "dft", "known_error": "In our tests of r²SCAN on nine mostly stiff crystals without moments, the gap's dE/d ln V was on average 1.0 eV from the measured one and its dE/dP 7 meV per GPa, though a soft crystal's error per GPa can be many times that, and those tests say nothing of a magnet's slopes."}, "notes": ["The remaining notes are on the crystal's structure and ground state.", "In our tests on oxides of divalent Mn or Ni, the gap in r²SCAN with a U was mostly too narrow, by up to 1.8 eV.", "r²SCAN+U can choose the wrong magnetic order, or give one to a crystal that really has none."], "caution": "Some of these results are doubtful; see the notes after them.", "values": {"gap_slope_with_pressure_meV_per_GPa": 7.9, "gap_slope_with_log_volume_eV": -0.47, "least_direct_gap_slope_with_log_volume_eV": null, "log_moment_slope_with_log_volume": 0.0, "hydrostatic_bulk_modulus_GPa": 58.8}, "structure": {"cell": {"a": 7.118, "c": 16.92}, "sites": [["Ba", "6c", 0, 0, 0.2105], ["Mn", "3a", 0, 0, 0], ["B", "18f", 0.0522, 0.2217, 0.5874], ["O", "18f", 0.0022, 0.7598, 0.0828], ["O", "18f", 0.0497, 0.2133, 0.4113]], "relaxed_in": "r²SCAN+U (U = 1.7 eV on Mn)", "starting_structure": "a measured one from the Crystallography Open Database"}, "ground_state": {"method": "r²SCAN+U", "program": "dft", "energy_above_hull_meV_per_atom": 0, "band_gap_eV": 4.14, "magnetic_order": "ferromagnetic", "kind_of_order_is_decided_in_this_method": false}, "notes_on_the_results": {"notes": ["With 2% less and more volume (steps of 0.02 in ln V), and the shape and atoms relaxed, in the same magnetic order, the pressure changes by +1.23 and −1.12 GPa, which is a bulk modulus of 58.8 GPa. Each 1% of volume changes a by 0.16% and c by 0.68%.", "The r²SCAN+U gap changes by +13 meV when squeezed and by −6 meV when stretched, so dE/d ln V is −0.47 eV and dE/dP is 7.9 meV per GPa. The two sides differ, so that slope is rough.", "The least direct gap changes by +13 meV when squeezed and by −4 meV when stretched. Those make no single slope. The squeezed side alone gives a dE/d ln V of −0.65 eV and the stretched side −0.22, and neither counts as a result.", "The integral of the spin density's size, which is 0.24 μB per atom, changes by 0.00% when squeezed and by 0.00% when stretched, so d ln m/d ln V is 0.00. The net moment doesn't change.", "A slope of under 1 eV in the volume is within the method's error, so even its sign is unsure.", "The remaining notes are on the crystal's structure and ground state.", "The magnetic order is undecided, since the lowest states are too close to rank with confidence.", "The gap depends on the order: in r²SCAN+U and on the same k-points, another state, with opposed spins and no net moment, has a gap that is 0.10 eV wider."]}, "run_times": {"this_property": ["r²SCAN+U relaxation in a fixed cell, 5 runs (21 atoms, 162 k-points, spin-polarised): from 14 s (2 steps) to 35 s (7 steps) on 16 vCPUs (AMD EPYC), summing to 2.0 min.", "r²SCAN+U single point with band energies, 3 runs (21 atoms, 162 k-points, spin-polarised): from 13 s (bands at 16 k-points) to 24 s (bands at 30 k-points) on 16 vCPUs (AMD EPYC), summing to 52 s.", "Together these used 46 vCPU-minutes."]}}